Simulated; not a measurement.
{"formula": "Hf2PtZn", "space_group": "Amm2", "property": "Bader charges", "method": {"name": "r²SCAN, with Bader's analysis of the density", "program": "our DFT code", "known_error": "In our tests on over 100 crystals, our DFT code's and VASP's mean charges of an element differed by 0.01 e in the median, and by about 0.3 e at most, in perchlorates, where our DFT code's match a calculation with all the electrons."}, "notes": ["Sites are numbered by element in the order of the structure's list, and are given only where an element's atoms differ by 0.05 e or more.", "A Bader charge is not an oxidation state: in a salt it's usually smaller, and in an alloy it also counts how the atoms share the space.", "Our own script averages the atoms' charges, and gives any maximum of the density on a bond between two like atoms of a non-metal or metalloid to those atoms.", "Electrons between the atoms, as in an electride, count as an atom's unless the density has a maximum there.", "The values leave out spin–orbit coupling."], "values": {"mean_charges_e": {"Hf": 1.6, "Pt": -2.12, "Zn": -1.07}, "charges_of_unlike_sites_e": {"Hf1": 1.52, "Hf2": 1.68}, "mean_basin_volumes_Å3": {"Hf": 14.8, "Pt": 25.3, "Zn": 18.7}}, "structure": {"cell": {"a": 4.227, "b": 3.396, "c": 10.244}, "sites": [["Hf", "2a", 0, 0, 0], ["Hf", "2b", 0.5, 0, 0.2951], ["Pt", "2a", 0, 0, 0.7296], ["Zn", "2b", 0.5, 0, 0.5659]], "relaxed_in": "r²SCAN", "starting_structure": "a calculated one from the Alexandria database"}, "ground_state": {"method": "r²SCAN", "program": "our DFT code", "energy_above_hull_meV_per_atom": 50, "magnetic_order": "none"}, "run_times": {"this_property": ["Our DFT code, r²SCAN single point with Bader charges (4 atoms, 3,000 k-points): 67 s on 4 vCPUs (AMD EPYC)."]}}